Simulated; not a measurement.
{"material": "amorphous Si₅₅Al₂₉Y₁₆ oxide", "family": "silicate, aluminate and oxynitride glasses", "design": {"Al": 29, "Mg": 0, "Sr": 0, "La": 0, "Y": 16, "Sc": 0, "Ta": 0, "Ti": 0, "nitrogen": 0}, "nominal_atomic_percent": {"Si": 19.82, "Al": 10.45, "Y": 5.77, "O": 63.96}, "method": "A learned potential (a NEP fitted to r²SCAN) cooled 16 melts of about 399 atoms from 3782 K at 7 K/ps in LAMMPS. Anions were kept from pairing in the melts, and any percentage of N in the name is of the anions. The densities and neighbours are the potential's, at 300 K, over the 16 that stayed amorphous. The mean coordination counts the anions around a cation, which lie within 2.4 Å of Al, 2.1 Å of Si and 3 Å of Y. The neighbours are counted in the same way. The rest are means over small cells, which the potential quenched faster. r²SCAN in the DFT code relaxed the atoms without spin, in a cell whose volume the potential had set, and HSE06 was run on the result. A gap lies between a cell's highest filled and lowest empty levels at Γ, so tail and defect states count. The formation energy is from the elements' crystals and O₂ and N₂ molecules, with no correction. The quench is many orders of magnitude faster than any real melt's, and the glass has no hydrogen or pores, so a deposited film may be denser or lighter. This composition may crystallise or unmix when it is really melted.", "check_against_measurements": {"summary": "This method's density was compared with 56 measurements on bulk silicate, aluminate and oxynitride glasses, of which 23 were new after the potential's last refit. It was 4% low on average and 11% low at worst, in the only glass with Ta, and a change between two glasses was off by 3.7% (root mean square). Only one glass had Ti, and every one with nitrogen also had Mg, Sr, Sc, Y or La. The number density is the same quantity over the known mean mass, so it has the same errors. No deposited film was compared, and nor was any gap, formation energy or coordination number.", "properties": {"density": {"bar": "met", "least_change_taken_as_resolved": "8%"}, "number density": {"bar": "met", "least_change_taken_as_resolved": "8%"}}}, "density_g_per_cm3": {"mean": 2.837, "standard_error": 0.01}, "atoms_per_nm3": {"mean": 71.954, "standard_error": 0.245}, "mean_coordination": {"mean": 4.448, "standard_error": 0.008}, "formation_energy_ev_per_atom": {"mean": -3.095, "standard_error": 0.005}, "r2scan_gap_ev": {"mean": 4.694, "standard_error": 0.114}, "hse06_gap_ev": {"mean": 5.79, "standard_error": 0.114}, "each_glass_density_g_per_cm3": [2.871, 2.791, 2.856, 2.878, 2.847, 2.849, 2.811, 2.798, 2.822, 2.799, 2.907, 2.79, 2.909, 2.805, 2.832, 2.832], "neighbours": {"Al": {"O": {"number": 4.158, "distance_angstrom": 1.789}}, "Si": {"O": {"number": 4.006, "distance_angstrom": 1.63}}, "Y": {"O": {"number": 6.492, "distance_angstrom": 2.385}}}, "small_cells": {"asked": 6, "relaxed": 6, "with_hse06": 6, "whose_relaxation_ended_early": 0, "with_crystalline_order": 0}, "run_times": ["a learned potential's quench at 7 K/ps in LAMMPS, 4 melts to a run, 4 runs (397 to 402 atoms): 3,700 to 3,757 s each on 4 vCPUs (AMD EPYC).", "a learned potential's quench of 6 small cells in LAMMPS (78 atoms): 205 s on 4 vCPUs (AMD EPYC).", "r²SCAN relaxation, 6 runs (78 to 83 atoms): 30 to 80 s each on 16 vCPUs (Intel Xeon).", "r²SCAN single point, 6 runs (78 to 83 atoms): 10 to 13 s each on 16 vCPUs (Intel Xeon).", "HSE06 single point, 6 runs (78 to 83 atoms): 24 to 31 s each on 16 vCPUs (Intel Xeon)."]}